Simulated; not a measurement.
{"formula": "SrIn2Te2Se2", "space_group": "Cccm", "property": "orbital make-up of the electronic states", "method": {"name": "r²SCAN+rVV10, with Löwdin's projections of the states", "program": "our DFT code", "known_error": "In our tests on 61 crystals, our DFT code and VASP agreed within 0.05 eV on a centre and 1 point on a share nine times in ten, but another choice of orbitals often changes a share by 10 to 60% of itself, and typically moves a centre by 0.1 eV, or by 0.3 for an early metal's d and 0.7 for a metal's p."}, "notes": ["Our DFT code projects the states on free atoms' orbitals, made orthogonal by Löwdin's method, and our own script averages over energy, so counts and shares are approximate.", "A shell's centre is the mean energy of the middle 80% of its filled states, over all its element's atoms, and its marks are the means around their 10% and 90% points. Its count includes its share of the bonds, so a formally empty shell has one too.", "Energies are from the valence-band top, and states are counted down to −17 eV. A shell may have gaps between its marks, so its centre is a mean and needn't be a level. Weight in a distant band can pull a mark far out, and the centre too.", "The shares of the highest filled and the lowest empty state are means over any states that are degenerate with them. Those within 0.3 eV can differ, since a flatter band nearby can outweigh that state.", "The rest of the states lies in shells that aren't named, such as most elements' outer s, or in no orbital, as between the atoms. Most metals' empty p shells aren't projected on, so their neighbours' counts and shares take in part of that weight.", "The empty d shell of Sr is projected on for the shares, and not for the counts.", "The d shell of Sr is wide enough to take in part of the neighbours' states, so its weight in the filled states can be too high.", "These states are calculated without spin–orbit coupling, which would split In 5p, Se 4p and Te 5p.", "The remaining notes are on the crystal's structure and ground state.", "The gap in r²SCAN+rVV10 is typically 20 to 30% too narrow, by our tests."], "values": {"filled_shells": {"In 5s": {"electrons_per_atom": 1.1, "centre_eV": -5.55, "lower_mark_eV": -11.7, "upper_mark_eV": -3.2}, "In 5p": {"electrons_per_atom": 1.7, "centre_eV": null, "lower_mark_eV": null, "upper_mark_eV": -1.2}, "Te 5s": {"electrons_per_atom": 1.7, "centre_eV": -10.34, "lower_mark_eV": -11.0, "upper_mark_eV": -6.8}, "Te 5p": {"electrons_per_atom": 4.6, "centre_eV": -1.7, "lower_mark_eV": -4.3, "upper_mark_eV": -0.5}, "Se 4p": {"electrons_per_atom": 4.7, "centre_eV": -1.84, "lower_mark_eV": -4.3, "upper_mark_eV": -0.6}}, "shares_within_0.3_eV_of_the_valence_band_top_percent": {"Te 5p": 47, "Se 4p": 46, "In 5p": 3, "Sr 4d": 2, "Te 5s": 1, "the rest": 2}, "shares_within_0.3_eV_of_the_conduction_band_bottom_percent": {"In 5s": 41, "Te 5p": 19, "Se 4p": 16, "Sr 4d": 9, "In 5p": 7, "Te 5s": 2, "the rest": 6}, "shares_of_the_highest_filled_state_percent": {"Se 4p": 48, "Te 5p": 46, "In 5p": 2, "Sr 4d": 2, "Te 5s": 1, "the rest": 1}, "shares_of_the_lowest_empty_state_percent": {"In 5s": 44, "Se 4p": 16, "Te 5p": 16, "Sr 4d": 10, "In 5p": 6, "Te 5s": 2, "the rest": 6}}, "structure": {"cell": {"a": 6.984, "b": 11.494, "c": 11.385}, "sites": [["Sr", "4a", 0, 0, 0.25], ["In", "8l", 0.0122, 0.263, 0], ["Te", "8l", 0.2348, 0.9342, 0], ["Se", "8k", 0.25, 0.25, 0.1774]], "relaxed_in": "r²SCAN+rVV10", "starting_structure": "a calculated one, made by putting other elements into a structure from the Materials Project or the Crystallography Open Database and relaxing it with the learned potential PET-OMat"}, "ground_state": {"method": "r²SCAN+rVV10", "program": "our DFT code", "energy_above_hull_meV_per_atom": 40, "magnetic_order": "none"}, "notes_on_the_results": {"notes": ["Part of In 5p lies far down, among the s bands, which pull its lower mark down to −11.8 eV, and can pull its centre too, which comes out at −4.74 eV, so neither is given as a value."]}, "run_times": {"this_property": ["Our DFT code, r²SCAN+rVV10 single point with density of states, 2 runs (14 atoms, 75 k-points, 500-point k-mesh for the density of states): 33 to 42 s each on 16 vCPUs (AMD EPYC).", "Of these, the runs added for the analysis of the shells (methods run: r²SCAN+rVV10) used 11 vCPU-minutes.", "Of these, the runs added for the analysis of the band edges (methods run: r²SCAN+rVV10) used 8.8 vCPU-minutes.", "A calculation may also rest on runs that weren't added for it."]}}